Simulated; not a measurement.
{"formula": "Sr2In2O5", "space_group": "Ima2", "property": "Bader charges", "method": {"name": "r²SCAN, with Bader's analysis of the density", "program": "our DFT code", "known_error": "In our tests on over 100 crystals, our DFT code's and VASP's mean charges of an element differed by 0.01 e in the median, and by about 0.3 e at most, in perchlorates, where our DFT code's match a calculation with all the electrons."}, "notes": ["Sites are numbered by element in the order of the structure's list, and are given only where an element's atoms differ by 0.05 e or more.", "A Bader charge is not an oxidation state: in a salt it's usually smaller, and in an alloy it also counts how the atoms share the space.", "Our own script averages the atoms' charges, and gives any maximum of the density on a bond between two like atoms of a non-metal or metalloid to those atoms.", "The remaining notes are on the crystal's structure and ground state.", "The gap of an oxide of Zn, Cd, In or tetravalent Sn in r²SCAN is often half the real one."], "values": {"mean_charges_e": {"Sr": 1.61, "In": 1.85, "O": -1.38}, "charges_of_unlike_sites_e": {"In1": 1.93, "In2": 1.78}, "mean_basin_volumes_Å3": {"Sr": 16.9, "In": 13.6, "O": 15.8}}, "structure": {"cell": {"a": 15.86, "b": 6.066, "c": 5.836}, "sites": [["Sr", "8c", 0.107, 0.0251, 0], ["In", "4a", 0, 0, 0.4864], ["In", "4b", 0.25, 0.5634, 0.028], ["O", "4b", 0.25, 0.6177, 0.3858], ["O", "8c", 0.0162, 0.7441, 0.2403], ["O", "8c", 0.1385, 0.0781, 0.4435]], "relaxed_in": "r²SCAN", "starting_structure": "a measured one from the Crystallography Open Database"}, "ground_state": {"method": "r²SCAN", "program": "our DFT code", "energy_above_hull_meV_per_atom": 47, "magnetic_order": "none"}, "run_times": {"this_property": ["Our DFT code, r²SCAN single point with Bader charges (18 atoms, 144 k-points): 75 s on 4 vCPUs (Intel Xeon)."]}}